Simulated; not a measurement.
{"formula": "Ag2Cu2O3", "space_group": "I4_1/amd", "property": "magnetic ordering temperature, exchange couplings and magnons", "method": {"name": "r²SCAN linear response, with a classical Monte Carlo", "program": "The DFT code and UppASD 6.0.2"}, "notes": ["These values belong to the calculated collinear order, which may well not be the real one, and another order would have others.", "The spins are turned slightly, with all the electrons free to relax, and the energy is mapped on E = −Σ J e·e over pairs of unit vectors, so a positive J favours parallel spins.", "The model leaves out anisotropy, which can hold a collinear order against a small gain.", "The Curie–Weiss temperature is much rougher than an ordering temperature, and can have the wrong sign where couplings compete.", "A coupling's neighbours are the number of such pairs that an atom of its first site has, on average.", "With the same couplings, quantum spins S would have mean-field and Curie–Weiss temperatures (S + 1)/S times as large as these classical ones.", "An element's sites are numbered as they come in the structure.", "The remaining notes are on the crystal's structure and ground state.", "r²SCAN binds monovalent Cu in oxides too weakly against divalent Cu and the metal, by about 0.1 eV for each Cu atom in our test against measurement. So it makes Cu₂O unstable against CuO and Cu, though the real one is stable.", "r²SCAN can choose the wrong magnetic order, or give one to a crystal that really has none."], "caution": "Some of these results are doubtful; see the notes after them.", "values": {"neel_temperature_K": 45, "mean_field_temperature_K": 91, "curie_weiss_temperature_K": -136, "model_keeps_the_order": false, "magnon_bandwidth_meV": null, "mean_spins_with_what_they_induce_μB": {"Cu": 0.87}, "chief_couplings": [{"pair": "Cu–Cu", "distance_Å": 2.94, "neighbours": 1, "spins": "opposed", "J_meV": -6.06}, {"pair": "Cu–Cu", "distance_Å": 2.94, "neighbours": 1, "spins": "parallel", "J_meV": -3.41}, {"pair": "Cu–Cu", "distance_Å": 3.39, "neighbours": 4, "spins": "75% opposed", "J_meV": {"from": -5.51, "to": -2.85}}, {"pair": "Cu–Cu", "distance_Å": 5.36, "neighbours": 4, "spins": "half opposed", "J_meV": 0.66}, {"pair": "Cu–Cu", "distance_Å": 5.36, "neighbours": 4, "spins": "parallel", "J_meV": 0.31}, {"pair": "Cu–Cu", "distance_Å": 5.87, "neighbours": 2, "spins": "opposed", "J_meV": -6.25}, {"pair": "Cu–Cu", "distance_Å": 5.87, "neighbours": 2, "spins": "opposed", "J_meV": -0.1}, {"pair": "Cu–Cu", "distance_Å": 6.11, "neighbours": 4, "spins": "half opposed", "J_meV": -0.41}, {"pair": "Cu–Cu", "distance_Å": 6.78, "neighbours": 4, "spins": "half opposed", "J_meV": 0.24}, {"pair": "Cu–Cu", "distance_Å": 6.78, "neighbours": 3, "spins": "opposed", "J_meV": -0.05}, {"pair": "Cu–Cu", "distance_Å": 6.78, "neighbours": 5, "spins": "40% opposed", "J_meV": 0.04}, {"pair": "Cu–Cu", "distance_Å": 8.81, "neighbours": 1, "spins": "parallel", "J_meV": 0.47}, {"pair": "Cu–Cu", "distance_Å": 8.81, "neighbours": 1, "spins": "opposed", "J_meV": -0.08}]}, "structure": {"origin_choice": 2, "cell": {"a": 5.871, "c": 10.719}, "sites": [["Ag", "8c", 0, 0, 0], ["Cu", "8d", 0, 0, 0.5], ["O", "4b", 0, 0.25, 0.375], ["O", "8e", 0, 0.25, 0.1372]], "relaxed_in": "r²SCAN", "starting_structure": "a measured one from the Crystallography Open Database"}, "ground_state": {"method": "r²SCAN", "program": "dft", "energy_above_hull_meV_per_atom": 8, "magnetic_order": "antiferromagnetic"}, "notes_on_the_results": {"notes": ["In this calculation it is an insulator. The moment on O2 (0.13 μB) counts as induced, and not as a spin. Induced moments are by Hirshfeld's partitioning.", "All of one atom's couplings add up to: Cu +29.1 meV. In such a sum each counts as positive where it favours this order. The model fades them out between 7 and 14 Å, and each sum is of the faded ones, though the chief couplings are given whole. Pairs that the crystal's symmetry relates have different couplings in this order, which no Heisenberg model on a rigid lattice would give. One cause may be that the order strains the cell, so that the pairs' lengths differ from those listed by up to 0.09 Å. The couplings are therefore averaged for all but the magnons, and then add up to: Cu +23.4 meV. In the model, parallel spins lie 29 meV per spin above this order, with the structure held.", "Cooled in UppASD, the model ends in a spiral or canted state, 0.01 meV per spin below this order. That gain is 0.1% of the cooled state's energy. In that state the Cu–Cu pairs at 3.39 Å that are opposed in this order have a mean cosine of −0.81, and the Cu–Cu pairs at 3.39 Å that are parallel in this order have a mean cosine of +0.42.", "In a classical Monte Carlo (UppASD) the cooled state orders at 45 K, against 91 K in mean field. That state isn't the collinear order that was calculated, but is nearly level with it and has no net moment either, so its temperatures are taken for the crystal's. In one direction its order has next to no stiffness, since its layers or chains are hardly coupled or since couplings cancel, and a lone layer or chain of such spins never quite orders. So the Monte Carlo's figure is only an estimate: the temperature at which the order spreads across the finite sample that was simulated, or across one of its layers. Whether and where the real crystal orders would depend on its anisotropy and on quantum fluctuations, which are left out. Couplings that oppose this order cancel 34% of those that favour it. The Monte Carlo's figure is sensitive to errors in that share.", "The response is on a k-mesh of 84 points, with a smearing of 0.05 eV.", "On Cu, r²SCAN's magnons are probably too high, as Sr₂CuO₂Cl₂'s are by nearly half.", "The remaining notes are on the crystal's structure and ground state.", "In its magnetic order, a distortion strains the crystal by up to 0.9% and shifts atoms by up to 0.02 Å, which is averaged out in the structure that is given.", "Without a U, the gap in r²SCAN of a compound with moments on an open d shell can be several times too narrow."]}, "run_times": {"this_property": ["r²SCAN single point (28 atoms, 48 k-points, spin-polarised, light settings): 22 s on 16 vCPUs (AMD EPYC).", "r²SCAN single point with exchange couplings (28 atoms, 84 k-points, spin-polarised): 18 min on 16 vCPUs (Intel Xeon).", "UppASD, classical Heisenberg Monte Carlo temperature scan with the model's ground state and spin waves (8 spins and 1,032 couplings per cell, supercells of some thousands of spins): 20 min on 2 vCPUs (AMD EPYC).", "Together these used 5.4 vCPU-hours."]}}